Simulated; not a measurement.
{"formula": "HfCo5Al4", "space_group": "P4/mmm", "property": "orbital make-up of the electronic states", "method": {"name": "r²SCAN, with Löwdin's projections of the states", "program": "our DFT code", "known_error": "In our tests on 61 crystals, our DFT code and VASP agreed within 0.05 eV on a centre and 1 point on a share nine times in ten, but another choice of orbitals often changes a share by 10 to 60% of itself, and typically moves a centre by 0.1 eV, or by 0.3 for an early metal's d and 0.7 for a metal's p."}, "notes": ["Our DFT code projects the states on free atoms' orbitals, made orthogonal by Löwdin's method, and our own script averages over energy, so counts and shares are approximate.", "A shell's centre is the mean energy of the middle 80% of its filled states, over all its element's atoms, and its marks are the means around their 10% and 90% points. Its count includes its share of the bonds, so a formally empty shell has one too.", "Energies are from the Fermi level, and states are counted down to −12 eV, or −17 for Hf 5d and Al 3p. A shell may have gaps between its marks, so its centre is a mean and needn't be a level. Weight in a distant band can pull a mark far out, and the centre too.", "Densities of states are of both spins, and are converged to about 5%, except beside narrow peaks and in dips. Those at the Fermi level are averaged over about 0.1 eV, so beside a steep edge they take in its tail.", "The rest of the states lies in shells that aren't named, such as most elements' outer s, or in no orbital, as between the atoms. Most metals' empty p shells aren't projected on, so their neighbours' counts and shares take in part of that weight.", "These states are calculated without spin–orbit coupling, which would split Hf 5d.", "The remaining notes are on the crystal's structure and ground state.", "r²SCAN puts the magnetic metals Cr, Fe and Co too low in energy beside many of their compounds, so one that has been made can seem unstable, most of all where that element is among its competing phases.", "r²SCAN can give a metal moments that are too large, or that the real one lacks, and can choose the wrong order."], "caution": "The crystal's structure or ground state is in some doubt; see the notes after the results.", "structure": {"cell": {"a": 2.904, "c": 14.645}, "sites": [["Hf", "1a", 0, 0, 0], ["Co", "1d", 0.5, 0.5, 0.5], ["Co", "2h", 0.5, 0.5, 0.116], ["Co", "2h", 0.5, 0.5, 0.3101], ["Al", "2g", 0, 0, 0.2135], ["Al", "2g", 0, 0, 0.4045]], "relaxed_in": "r²SCAN", "starting_structure": "a calculated one from the Alexandria database"}, "values": {"filled_shells": {"Hf 5d": {"electrons_per_atom": 3.2, "centre_eV": -2.85, "lower_mark_eV": -4.9, "upper_mark_eV": -0.9}, "Co 3d": {"electrons_per_atom": 8.0, "centre_eV": -2.04, "lower_mark_eV": -3.9, "upper_mark_eV": -0.9}, "Al 3p": {"electrons_per_atom": 2.4, "centre_eV": -4.15, "lower_mark_eV": -7.9, "upper_mark_eV": -1.3}}, "states_at_the_fermi_level_per_eV_per_atom": 0.26, "mean_states_per_eV_per_atom_in_ranges_from_the_fermi_level": {"−1.5 to 0 eV": 1.08, "−0.3 to 0 eV": 0.26, "0 to 0.3 eV": 0.25, "0 to 1.5 eV": 0.54}, "shares_at_the_fermi_level_percent": {"Co 3d": 54, "Hf 5d": 18, "Al 3p": 15, "the rest": 13}, "states_at_the_fermi_level_per_eV_per_atom_of_its_element": {"Hf 5d": 0.48, "Co 3d": 0.29, "Al 3p": 0.096}}, "ground_state": {"method": "r²SCAN", "program": "our DFT code", "energy_above_hull_meV_per_atom": 78, "magnetic_order": "antiferromagnetic"}, "notes_on_the_results": {"notes": ["Within 1.5 eV of the Fermi level the density of states, per eV and atom and averaged over about 0.1 eV, is highest (2.07) at −1.45 eV. It stays above half of that from −2.38 to −0.78 eV, which reaches beyond those 1.5 eV. Within 1.5 eV of the Fermi level it is lowest (0.25) at +0.15 eV.", "The remaining notes are on the crystal's structure and ground state.", "In its magnetic order, a distortion strains the crystal by up to 1.5%, which is averaged out in the structure that is given."]}, "run_times": {"this_property": ["Our DFT code, r²SCAN single point with density of states (20 atoms, 216 k-points, 1,320-point k-mesh for the density of states, spin-polarised): 2.9 min on 16 vCPUs (AMD EPYC)."]}}